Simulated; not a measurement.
{"formula": "Ti10Al3Sb3", "space_group": "P-62m", "property": "Mössbauer parameters", "of": {"nucleus": "121Sb"}, "method": {"name": "r²SCAN", "program": "dft", "known_error": "In our tests its isomer shifts missed 16 measured ones by 0.5 mm/s on average, and its quadrupole couplings missed 83 measured ones of various elements, three of them Sb's, by 10% in the median."}, "notes": ["The parameters are for atoms at rest. Velocities are for the γ ray of 37.13 keV. The coupling is eQVzz, for the ground level's tabulated quadrupole moment Q of −543 mb (Stone, IAEA, INDC(NDS)-0833, 2021).", "The isomer shift is against InSb, from the density at the nucleus by a straight line that is fitted to the measured shifts of 16 sites. In our tests that line put InSb itself at +0.47 mm/s, and not at zero. How well it ranks similar crystals hasn't been tested.", "Spin–orbit coupling is left out, which can move the gradients at and beside Sb. In our tests it moved some heavy elements' by next to nothing, and Bi's in Bi₂Se₃ by over half.", "Where the asymmetry is near 1, the signs and Vzz's axis say little."], "structure": {"cell": {"a": 7.868, "c": 5.299}, "sites": [["Ti", "3f", 0.2459, 0, 0], ["Ti", "3g", 0.7626, 0, 0.5], ["Ti", "4h", "1/3", "2/3", 0.2409], ["Al", "3f", 0.6103, 0, 0], ["Sb", "3g", 0.3993, 0, 0.5]], "relaxed_in": "r²SCAN", "starting_structure": "a calculated one, made by putting other elements into a structure from the Materials Project or the Crystallography Open Database and relaxing it with the learned potential PET-OMat"}, "values": {"sites": {"Sb": {"isomer_shift_mm_per_s": 2.27, "quadrupole_coupling_mm_per_s": 5.02, "Vzz_1e21_V_per_m2": -11.4, "asymmetry": 0.9, "Vzz_axis": "at right angles to c"}}}, "ground_state": {"method": "r²SCAN", "program": "dft", "energy_above_hull_meV_per_atom": 51, "magnetic_order": "none"}, "notes_on_the_results": {"notes": ["By Löwdin's projections, Sb's valence shell holds 1.47 s and 3.79 p electrons, of which the p orbital along the axis of Vzz holds 1.31 electrons, and the two across it 1.24 each on average. These counts move charge from anions to cations, so they compare only between sites with like neighbours, and to about 0.03 electron. In our tests an imbalance of under 0.2 electron followed the gradient poorly. In a few test crystals an s electron was worth about −19 mm/s of shift, and a p electron +1."]}, "run_times": {"this_property": ["r²SCAN single point with electric field gradients, 2 runs (16 atoms): 14 s (490 k-points) and 20 s (768 k-points) on 16 vCPUs (AMD EPYC).", "r²SCAN single point (16 atoms, 490 k-points): 21 s on 16 vCPUs (AMD EPYC).", "Together these used 15 vCPU-minutes."]}}